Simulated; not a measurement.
{"formula": "SrSnGe", "space_group": "P6_3/mmc", "property": "orbital make-up of the electronic states", "method": {"name": "r²SCAN, with Löwdin's projections of the states", "program": "our DFT code", "known_error": "In our tests on 61 crystals, our DFT code and VASP agreed within 0.05 eV on a centre and 1 point on a share nine times in ten, but another choice of orbitals often changes a share by 10 to 60% of itself, and typically moves a centre by 0.1 eV, or by 0.3 for an early metal's d and 0.7 for a metal's p."}, "notes": ["Our DFT code projects the states on free atoms' orbitals, made orthogonal by Löwdin's method, and our own script averages over energy, so counts and shares are approximate.", "A shell's centre is the mean energy of the middle 80% of its filled states, over all its element's atoms, and its marks are the means around their 10% and 90% points. Its count includes its share of the bonds, so a formally empty shell has one too.", "Energies are from the Fermi level, and states are counted down to −17 eV. A shell may have gaps between its marks, so its centre is a mean and needn't be a level. Weight in a distant band can pull a mark far out, and the centre too.", "Densities of states are of both spins, and are converged to about 5%, except beside narrow peaks and in dips. Those at the Fermi level are averaged over about 0.1 eV, so beside a steep edge they take in its tail.", "The rest of the states lies in shells that aren't named, such as most elements' outer s, or in no orbital, as between the atoms. Most metals' empty p shells aren't projected on, so their neighbours' counts and shares take in part of that weight.", "The empty d shell of Sr is projected on for the shares, and not for the counts.", "The d shell of Sr is wide enough to take in part of the neighbours' states, so its weight at the Fermi level can be too high.", "These states are calculated without spin–orbit coupling, which would split Sn 5p."], "caution": "The crystal's structure or ground state is in some doubt; see the notes after the results.", "structure": {"cell": {"a": 4.331, "c": 21.753}, "sites": [["Sr", "2a", 0, 0, 0], ["Sr", "2b", 0, 0, 0.25], ["Sn", "4f", "1/3", "2/3", 0.1432], ["Ge", "4f", "1/3", "2/3", 0.5914]], "relaxed_in": "r²SCAN", "starting_structure": "a calculated one from the Alexandria database"}, "values": {"filled_shells": {"Sn 5s": {"electrons_per_atom": 1.5, "centre_eV": -8.01, "lower_mark_eV": -10.9, "upper_mark_eV": -4.0}, "Sn 5p": {"electrons_per_atom": 3.0, "centre_eV": -3.33, "lower_mark_eV": -8.0, "upper_mark_eV": -1.5}, "Ge 4s": {"electrons_per_atom": 1.5, "centre_eV": -9.06, "lower_mark_eV": -11.0, "upper_mark_eV": -4.7}, "Ge 4p": {"electrons_per_atom": 3.2, "centre_eV": -3.26, "lower_mark_eV": -7.2, "upper_mark_eV": -1.5}}, "states_at_the_fermi_level_per_eV_per_atom": 0.13, "mean_states_per_eV_per_atom_in_ranges_from_the_fermi_level": {"−1.5 to 0 eV": 0.17, "−0.3 to 0 eV": 0.066, "0 to 0.3 eV": 0.25, "0 to 1.5 eV": 0.63}, "shares_at_the_fermi_level_percent": {"Ge 4p": 24, "Sn 5p": 20, "Sr 4d": 20, "Ge 4s": 9, "Sn 5s": 9, "the rest": 18}, "states_at_the_fermi_level_per_eV_per_atom_of_its_element": {"Sr 4d": 0.079, "Sn 5s": 0.033, "Sn 5p": 0.079, "Ge 4s": 0.036, "Ge 4p": 0.093}}, "ground_state": {"method": "r²SCAN", "program": "our DFT code", "energy_above_hull_meV_per_atom": 49, "magnetic_order": "none"}, "notes_on_the_results": {"notes": ["Within 1.5 eV of the Fermi level the density of states, per eV and atom and averaged over about 0.1 eV, is highest (0.89) at +0.95 eV. Within 1.5 eV of the Fermi level it is lowest (0.046) at −0.25 eV.", "The remaining notes are on the crystal's structure and ground state.", "Another structure of this formula, one built by analogy with a form of BaSnGe, in space group P3m1, lies 45 meV per atom below the crystal."]}, "run_times": {"this_property": ["Our DFT code, r²SCAN single point with density of states, 2 runs (12 atoms, 300 k-points, 972-point k-mesh for the density of states): 23 to 27 s each on 16 vCPUs (Intel Xeon).", "Of these, the runs added for the analysis of the shells (methods run: r²SCAN) used 7.2 vCPU-minutes.", "Of these, the runs added for the analysis of the Fermi level (methods run: r²SCAN) used 6.1 vCPU-minutes.", "A calculation may also rest on runs that weren't added for it."]}}